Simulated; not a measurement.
{"formula": "MoGaAl", "space_group": "P1", "property": "optical response and colour of a metal", "method": {"name": "r²SCAN", "program": "dft", "known_error": "In our tests on 21 metals, its reflectance near 633 nm missed the measured one by 4 percentage points in the median, but by 19 to 28 in copper, TiN and AuAl₂, and in an earlier test by 38 in VN."}, "notes": ["The spectrum is that of independent particles, without local fields or spin–orbit coupling. The free electrons' damping isn't calculated, but taken as 0.1 eV. The transitions between bands are smeared by 0.1 eV, and their lifetimes, which would smooth peaks and dips, are left out.", "A reflectance is a flat surface's at normal incidence, and the colour is that of its mirror reflection in daylight. They and ε are means over polarisations. The film is free-standing and has that mean ε, and the sunlight is AM1.5G. The sphere is far smaller than the wavelength, and a value for a range is a mean over photon energy.", "The lowest plasmon is taken as the first energy at which ε₁ rises through zero with an ε₂ under 2, or under 5 if that zero is sharp. The strongest peak of energy loss can lie far higher. Over 8 eV ε₁ often grazes zero, so the plasmon can be many eV wide, and another zero could have counted. Its energy hasn't been tested against measurement."], "values": {"unscreened_plasma_energy_of_free_electrons_eV": 1.86, "least_unscreened_plasma_energy_over_polarisations_eV": 1.65, "polarisation_of_plasmon_and_onset": "in the direction in which the crystal conducts best", "lowest_plasmon_eV": 18.47, "interband_onset_eV": null, "reflectance_percent": {"450 nm": 46, "550 nm": 51, "633 nm": 51, "650 nm": 51}, "permittivity_at_633_nm": {"ε1": 9.9, "ε2": 23}, "interband_ε2": {"0.5 eV": 52, "0.75 eV": 36, "1 eV": 25, "1.25 eV": 24, "1.5 eV": 21, "2 eV": 23, "3 eV": 15, "5 eV": 17}, "colour_CIELAB": {"L*": 76, "a*": -1, "b*": 4, "C*": 5}, "sunlight_absorbed_by_an_opaque_piece_percent": 49, "daylight_through_a_10_nm_film_percent": 21, "width_of_hyperbolic_range_eV": 0.0, "absorption_of_a_small_sphere_in_water_um2_per_um3": {"400 to 700 nm": 11, "700 to 1350 nm": 4.2}, "mean_interband_ε2_from_800_to_2500_nm": 30}, "structure": {"cell": {"a": 4.773, "b": 4.885, "c": 4.977, "alpha": 107.53, "beta": 98.69, "gamma": 118.75}, "sites": [["Mo", "1a", 0, 0, 0], ["Mo", "1a", 0.2142, 0.7922, 0.561], ["Ga", "1a", 0.3413, 0.6755, 0.0378], ["Ga", "1a", 0.518, 0.4226, 0.5185], ["Al", "1a", 0.695, 0.3683, 0.0372], ["Al", "1a", 0.8701, 0.1181, 0.5225]], "relaxed_in": "r²SCAN", "starting_structure": "a calculated one from the Alexandria database"}, "ground_state": {"method": "r²SCAN", "program": "dft", "energy_above_hull_meV_per_atom": 91, "magnetic_order": "none"}, "notes_on_the_results": {"notes": ["The free electrons' plasma energy is 1.86 eV (2.1 at 30° from c, 1.8 at 36° from b and 1.6 at 23° from a). The plasmon is given for light polarised in the direction in which the crystal conducts best. That polarisation's ε₁ first rises through zero at 0.16 eV, but with an ε₂ of 195 that is too damped to count as a plasmon. The lowest zero that is sharp, or has little loss, is the plasmon at 18.47 eV.", "Up to 8 eV, the mean ε₂ of the transitions between bands has a local peak of 18 at 5.8 eV. For light polarised in the direction in which the crystal conducts best, the ε₂ of the transitions between bands is already over 1 at 0.3 eV, the lowest energy that is looked at, so no onset is given. A clear window, in which it stays under 1 just above the plasmon, is looked for only where the plasmon lies under 5 eV.", "At 633 nm, by axis, ε is 7.3 + 29i at 25° from c, 9.2 + 23i at 66° from c and 13 + 18i at 27° from a. Depending on the polarisation, the reflectance runs from 46 to 58%, a contrast of 12 points.", "The absorption of a small sphere of it in water has no strong, clear peak between 0.5 and 5 eV, but rises to 28 μm² per μm³ by 5 eV. The sphere's plasmon needs ε₁ near −3.5 and a small ε₂.", "From 4.99 eV to 5.82 eV, ε₁ is negative for one polarisation and positive for another, and that is the widest of several such stretches. But to count as hyperbolic it has to be larger in size than ε₂ in both, and no such range is 0.05 eV wide. Within that stretch it comes nearest at 5.51 eV, where ε is −1.7 + 18i at 33° from a and 1.5 + 17i at 56° from b."]}, "run_times": {"this_property": ["r²SCAN single point with independent-particle optics (6 atoms, 9×9×9 k-mesh, 70 bands, k·p interpolation between the k-points): 63 s on 16 vCPUs (Intel Xeon)."]}}